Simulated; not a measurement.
{"formula": "CsScF4", "space_group": "Pmmn", "property": "spin–orbit splittings at the band edges", "method": {"name": "r²SCAN with spin–orbit coupling", "program": "dft", "known_error": "In our tests on 11 semiconductors with no atom heavier than tellurium, r²SCAN's split-off energies were typically 5% under the measured ones (in Carrier and Wei, arXiv:cond-mat/0403409), while its gaps are usually too narrow, and its spin splittings have had only one test against measurement (Sakano et al., arXiv:1205.3005)."}, "notes": ["The bands, and so the gap, were made self-consistent with spin–orbit coupling, with no atom moved.", "The crystal has an inversion, which with time reversal keeps every level twofold, so no band's spins are split.", "The remaining notes are on the crystal's structure and ground state.", "The gap of a halide in r²SCAN is typically 25 to 35% too narrow, by our tests."], "structure": {"origin_choice": 2, "cell": {"a": 7.953, "b": 7.978, "c": 6.738}, "sites": [["Cs", "2a", 0.25, 0.25, 0.4617], ["Cs", "2b", 0.25, 0.75, 0.4871], ["Sc", "4c", 0, 0, 0], ["F", "4e", 0.25, 0.5483, 0.0436], ["F", "4f", 0.0454, 0.25, 0.0374], ["F", "8g", 0.0316, 0.0188, 0.711]], "relaxed_in": "r²SCAN", "starting_structure": "a guess, made by putting other elements into another crystal's structure, and relaxing or resizing it with learned potentials"}, "values": {"r²SCAN_gap_without_the_coupling_eV": 6.79, "r²SCAN_gap_with_the_coupling_eV": 6.78, "valence_top_at": "Γ", "conduction_bottom_at": "Γ", "valence_spin_splitting_meV": 0, "valence_spin_splitting_coefficient_α_eV_Å": 0, "conduction_spin_splitting_meV": 0, "conduction_spin_splitting_coefficient_α_eV_Å": 0}, "ground_state": {"method": "r²SCAN", "program": "dft", "energy_above_hull_meV_per_atom": 0, "magnetic_order": "none"}, "notes_on_the_results": {"notes": ["Without the coupling, neither edge is a threefold level that lies clear of the other bands, so no split-off energy is given."]}, "run_times": {"this_property": ["r²SCAN+SOC single point with band energies (24 atoms, 24 k-points, with a search for the band edges over many further k-points): 22 s on 16 vCPUs (Intel Xeon)."]}}